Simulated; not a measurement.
{"formula": "ZrSe3", "space_group": "P2_1/m", "property": "formation and cohesive energy", "units": {"formation energy": "eV per atom", "cohesive energy": "eV per atom"}, "notes": ["The measured volume is a single paper's, mostly at room temperature, and other papers' can differ from it by 1 or 2%.", "These energies are for 0 K, without zero-point motion, and without spin–orbit coupling unless their method names it.", "The starting structure is a measured one from the Crystallography Open Database, with 8 atoms in the primitive cell.", "A method without structure_from relaxed the crystal itself. Its time sums all of its runs on this crystal, with any search of magnetic orders. A method with structure_from starts from that ground state, whose runs its time leaves out, and so does one with relaxed_again_from, which then relaxes the crystal by its own method. Runs on elements and free atoms, which many crystals share, are mostly left out too. Machines differ, so like runs' times can differ severalfold. K-points are counted before symmetry."], "caution": "Some of these results are doubtful; see the notes after them.", "calculated": {"the local density approximation": [{"method": "LDA", "program": "our DFT code", "notes": ["Its PAW files were made for PBE, and in tests two programs' LDA formation energies typically differed by 0.01 eV per atom, and by 0.02 in oxides."], "values": {"formation energy": -1.097}, "volume_above_measured_percent": -6.6, "vCPU_hours": 0.57, "longest_run": "Our DFT code, LDA relaxation (8 atoms, 120 k-points, 11 steps): 1.7 min on 4 vCPUs (Intel Xeon)"}], "GGAs": [{"method": "BLYP", "program": "our DFT code", "caution": "Some of these results are doubtful; see the notes after them.", "values": {"formation energy": -1.052}, "volume_above_measured_percent": 81.8, "vCPU_hours": 1.1, "longest_run": "Our DFT code, BLYP relaxation (8 atoms, 96 k-points, 27 steps): 8.2 min on 4 vCPUs (Intel Xeon)", "notes_on_the_results": {"notes": ["Its relaxation moved far from the starting structure, so its bonding may differ from the real crystal's."]}}, {"method": "PBE", "program": "VASP 6.6.1", "values": {"formation energy": -1.07}, "volume_above_measured_percent": 11.2}, {"method": "PBE", "program": "our DFT code", "values": {"formation energy": -1.071}, "volume_above_measured_percent": 11.2, "vCPU_hours": 0.3, "longest_run": "Our DFT code, PBE relaxation (8 atoms, 96 k-points, 10 steps): 1.9 min on 4 vCPUs (Intel Xeon)"}, {"method": "PBEsol", "program": "our DFT code", "values": {"formation energy": -1.091}, "volume_above_measured_percent": -1.8, "vCPU_hours": 0.49, "longest_run": "Our DFT code, PBEsol relaxation (8 atoms, 96 k-points, 9 steps): 94 s on 4 vCPUs (Intel Xeon)"}, {"method": "PBEsol", "program": "VASP 6.6.1", "values": {"formation energy": -1.089}, "volume_above_measured_percent": -1.9}, {"method": "revPBE", "program": "our DFT code", "caution": "Some of these results are doubtful; see the notes after them.", "values": {"formation energy": -1.018}, "volume_above_measured_percent": 35.2, "vCPU_hours": 0.79, "longest_run": "Our DFT code, revPBE relaxation (8 atoms, 96 k-points, 23 steps): 6.3 min on 4 vCPUs (Intel Xeon)", "notes_on_the_results": {"notes": ["Its relaxed structure has space group Pmmn, to within 0.1 Å."]}}, {"method": "RPBE", "program": "our DFT code", "caution": "Some of these results are doubtful; see the notes after them.", "values": {"formation energy": -1.001}, "volume_above_measured_percent": 27.6, "vCPU_hours": 0.68, "longest_run": "Our DFT code, RPBE relaxation (8 atoms, 96 k-points, 18 steps): 4.5 min on 4 vCPUs (Intel Xeon)", "notes_on_the_results": {"notes": ["Its relaxed structure has space group Pmmn."]}}], "GGAs with dispersion forces": [{"method": "BEEF-vdW", "program": "VASP 6.6.1", "values": {"formation energy": -1.05}, "volume_above_measured_percent": 9.1}, {"method": "optB86b-vdW", "program": "VASP 6.6.1", "values": {"formation energy": -1.096}, "volume_above_measured_percent": -0.2}, {"method": "optB88-vdW", "program": "VASP 6.6.1", "values": {"formation energy": -1.104}, "volume_above_measured_percent": 2.3}, {"method": "PBE+D3", "program": "our DFT code", "values": {"formation energy": -1.086}, "volume_above_measured_percent": -3.3, "vCPU_hours": 0.54, "longest_run": "Our DFT code, PBE+D3 relaxation (8 atoms, 96 k-points, 9 steps): 79 s on 4 vCPUs (Intel Xeon)"}, {"method": "rev-vdW-DF2", "program": "VASP 6.6.1", "values": {"formation energy": -1.092}, "volume_above_measured_percent": -0.1}, {"method": "revPBE+D3", "program": "our DFT code", "values": {"formation energy": -1.096}, "volume_above_measured_percent": -7.0, "vCPU_hours": 0.62, "longest_run": "Our DFT code, revPBE+D3 relaxation (8 atoms, 96 k-points, 12 steps): 99 s on 4 vCPUs (Intel Xeon)"}, {"method": "rVV10", "program": "VASP 6.6.1", "values": {"formation energy": -1.02}, "volume_above_measured_percent": 4.3}, {"method": "vdW-DF-cx", "program": "VASP 6.6.1", "values": {"formation energy": -1.099}, "volume_above_measured_percent": -2.5}, {"method": "vdW-DF2", "program": "VASP 6.6.1", "values": {"formation energy": -1.035}, "volume_above_measured_percent": 13.4}, {"method": "vdW-DF3-opt2", "program": "VASP 6.6.1", "values": {"formation energy": -1.094}, "volume_above_measured_percent": -1.1}], "meta-GGAs": [{"method": "LAK", "program": "VASP 6.6.1", "values": {"formation energy": -1.166}, "volume_above_measured_percent": 8.9}, {"method": "MS2", "program": "VASP 6.6.1", "values": {"formation energy": -1.166}, "volume_above_measured_percent": 3.5}, {"method": "OFR2", "program": "VASP 6.6.1", "notes": ["In our tests this functional took one or more elements, which it isn't run on, to energies that seem too low by over 0.1 eV per atom. A compound could do the same."], "values": {"formation energy": -1.169}, "volume_above_measured_percent": 1.1}, {"method": "revTPSS", "program": "VASP 6.6.1", "notes": ["In our tests this functional took one or more elements, which it isn't run on, to energies that seem too low by over 0.1 eV per atom. A compound could do the same."], "values": {"formation energy": -1.154}, "volume_above_measured_percent": 3.0}, {"method": "r²SCAN", "program": "our DFT code", "values": {"formation energy": -1.234, "cohesive energy": 4.55}, "volume_above_measured_percent": 4.8, "vCPU_hours": 0.2, "longest_run": "Our DFT code, r²SCAN single point (8 atoms, 256 k-points): 31 s on 4 vCPUs (Intel Xeon)", "notes_on_the_results": {"notes": ["Its formation energy is from ω-Zr (space group P6/mmm, lower in r²SCAN than its usual form) and trigonal Se (space group P3_121)."]}}, {"method": "r²SCAN", "program": "VASP 6.6.1", "values": {"formation energy": -1.235, "cohesive energy": 4.55}, "volume_above_measured_percent": 4.7, "notes_on_the_results": {"notes": ["Its formation energy is from ω-Zr (space group P6/mmm, lower in r²SCAN than its usual form) and trigonal Se (space group P3_121)."]}}, {"method": "r²SCAN", "program": "ABINIT 10.8.3", "values": {"formation energy": -1.238}, "volume_above_measured_percent": 4.6, "notes_on_the_results": {"notes": ["Its formation energy is from ω-Zr (space group P6/mmm, lower in r²SCAN than its usual form) and trigonal Se (space group P3_121)."]}}, {"method": "r²SCAN+D3", "program": "our DFT code", "values": {"formation energy": -1.246}, "volume_above_measured_percent": 0.4, "vCPU_hours": 0.3, "longest_run": "Our DFT code, r²SCAN+D3 single point (8 atoms, 48 k-points, spin-polarised): 42 s on 4 vCPUs (Intel Xeon)"}, {"method": "r²SCAN+D4", "program": "our DFT code", "values": {"formation energy": -1.243}, "volume_above_measured_percent": 2.0, "vCPU_hours": 0.51, "longest_run": "Our DFT code, r²SCAN+D4 relaxation (8 atoms, 96 k-points, 8 steps): 54 s on 16 vCPUs (Intel Xeon)"}, {"method": "r²SCAN+rVV10", "program": "our DFT code", "values": {"formation energy": -1.243, "cohesive energy": 4.76}, "volume_above_measured_percent": 0.8, "vCPU_hours": 0.27, "longest_run": "Our DFT code, r²SCAN+rVV10 single point (8 atoms, 256 k-points): 30 s on 4 vCPUs (Intel Xeon)", "notes_on_the_results": {"notes": ["Its formation energy is from ω-Zr (space group P6/mmm, lower in r²SCAN+rVV10 than its usual form) and trigonal Se (space group P3_121)."]}}, {"method": "r²SCAN-L", "program": "VASP 6.6.1", "notes": ["In our tests this functional took one or more elements, which it isn't run on, to energies that seem too low by over 0.1 eV per atom. A compound could do the same."], "values": {"formation energy": -1.179}, "volume_above_measured_percent": 4.6}, {"method": "SCAN", "program": "VASP 6.6.1", "values": {"formation energy": -1.211}, "volume_above_measured_percent": 3.4}], "hybrid functionals": [{"method": "B3LYP", "program": "our DFT code", "caution": "Some of these results are doubtful; see the notes after them.", "values": {"formation energy": -1.198}, "volume_above_measured_percent": 60.4, "vCPU_hours": 3.2, "longest_run": "Our DFT code, B3LYP relaxation (8 atoms, 40 k-points, 19 steps): 9.1 min on 16 vCPUs (Intel Xeon)", "notes_on_the_results": {"notes": ["Its relaxation moved far from the starting structure, so its bonding may differ from the real crystal's."]}}, {"method": "HSE06", "program": "our DFT code", "values": {"formation energy": -1.228}, "volume_above_measured_percent": 8.0, "vCPU_hours": 0.59, "longest_run": "Our DFT code, HSE06 relaxation (8 atoms, 40 k-points, 8 steps): 48 s on 16 vCPUs (AMD EPYC)"}, {"method": "HSE06", "program": "VASP 6.6.1", "values": {"formation energy": -1.232}, "volume_above_measured_percent": 6.2}, {"method": "HSE06+D3", "program": "our DFT code", "values": {"formation energy": -1.26}, "volume_above_measured_percent": -6.1, "vCPU_hours": 0.89, "longest_run": "Our DFT code, HSE06+D3 relaxation (8 atoms, 50 k-points, 7 steps): 55 s on 16 vCPUs (Intel Xeon)"}, {"method": "HSEsol", "program": "our DFT code", "values": {"formation energy": -1.259}, "volume_above_measured_percent": -0.4, "vCPU_hours": 6.7, "longest_run": "Our DFT code, HSEsol relaxation (8 atoms, 40 k-points, 7 steps): 20 min on 16 vCPUs (Intel Xeon)"}, {"method": "PBE0", "program": "our DFT code", "values": {"formation energy": -1.237}, "volume_above_measured_percent": 7.9, "vCPU_hours": 2.1, "longest_run": "Our DFT code, PBE0 relaxation (8 atoms, 40 k-points, 8 steps): 6.1 min on 16 vCPUs (Intel Xeon)"}, {"method": "r²SCAN0", "program": "our DFT code", "values": {"formation energy": -1.332}, "volume_above_measured_percent": 4.2, "vCPU_hours": 0.9, "longest_run": "Our DFT code, r²SCAN0 relaxation (8 atoms, 40 k-points, 6 steps): 86 s on 16 vCPUs (Intel Xeon)"}, {"method": "r²SCANh", "program": "our DFT code", "values": {"formation energy": -1.277}, "volume_above_measured_percent": 4.7, "vCPU_hours": 1.9, "longest_run": "Our DFT code, r²SCANh relaxation (8 atoms, 40 k-points, 5 steps): 5.3 min on 16 vCPUs (Intel Xeon)"}]}, "without_a_value": [{"methods": ["AM05 in VASP"], "why": "It gave no result. The electrons did not reach self-consistency."}], "notes_on_the_results": {"notes_on_several_methods": [{"methods": ["BLYP", "revPBE", "RPBE", "B3LYP"], "note": "Its layers, chains or molecules are all but unbound in this functional, so its volume probably depends on where the relaxation stopped."}]}}